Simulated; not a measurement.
{"formula": "LaIr3", "space_group": "R-3m", "property": "cell", "units": {"volume": "Å³ per atom", "a": "Å", "c": "Å"}, "notes": ["A calculated cell leaves out zero-point and thermal expansion, unless its method names them.", "The starting structure is a calculated one from the Materials Project, with 12 atoms in the primitive cell.", "A method without structure_from relaxed the crystal itself. Its time sums all of its runs on this crystal, with any search of magnetic orders. A method with structure_from starts from that ground state, whose runs its time leaves out, and so does one with relaxed_again_from, which then relaxes the crystal by its own method. Runs on elements and free atoms, which many crystals share, are mostly left out too. Machines differ, so like runs' times can differ severalfold. K-points are counted before symmetry."], "calculated": {"learned potentials": [{"method": "MACE-MPA-0 (a learned potential that was trained on PBE), at its own relaxed structure and not DFT's", "program": "UPET 0.3.1; MACE 0.3.16; ASE 3.30", "calculation": "a look by learned potentials", "values": {"volume": 18.94}, "vCPU_hours": 0.31, "longest_run": "The learned potentials MACE-MPA-0, PET-MAD, PET-OMat and PET-OMATPES, relaxation in each (4 atoms): 41 s on 4 vCPUs (AMD EPYC)", "time_is_shared_with": ["PET-MAD", "PET-OMATPES", "PET-OMat"]}, {"method": "PET-MAD (a learned potential that was trained on r²SCAN), at its own relaxed structure and not DFT's", "program": "UPET 0.3.1; MACE 0.3.16; ASE 3.30", "calculation": "a look by learned potentials", "values": {"volume": 18.67}, "vCPU_hours": 0.31, "longest_run": "The learned potentials MACE-MPA-0, PET-MAD, PET-OMat and PET-OMATPES, relaxation in each (4 atoms): 41 s on 4 vCPUs (AMD EPYC)", "time_is_shared_with": ["PET-OMATPES", "PET-OMat", "MACE-MPA-0"]}, {"method": "PET-OMat (a learned potential that was trained on PBE), at its own relaxed structure and not DFT's", "program": "UPET 0.3.1; MACE 0.3.16; ASE 3.30", "calculation": "a look by learned potentials", "values": {"volume": 18.8}, "vCPU_hours": 0.31, "longest_run": "The learned potentials MACE-MPA-0, PET-MAD, PET-OMat and PET-OMATPES, relaxation in each (4 atoms): 41 s on 4 vCPUs (AMD EPYC)", "time_is_shared_with": ["PET-MAD", "PET-OMATPES", "MACE-MPA-0"]}, {"method": "PET-OMATPES (a learned potential that was trained on r²SCAN), at its own relaxed structure and not DFT's", "program": "UPET 0.3.1; MACE 0.3.16; ASE 3.30", "calculation": "a look by learned potentials", "values": {"volume": 18.58}, "vCPU_hours": 0.31, "longest_run": "The learned potentials MACE-MPA-0, PET-MAD, PET-OMat and PET-OMATPES, relaxation in each (4 atoms): 41 s on 4 vCPUs (AMD EPYC)", "time_is_shared_with": ["PET-MAD", "PET-OMat", "MACE-MPA-0"]}], "the local density approximation": [{"method": "LDA", "program": "our DFT code", "values": {"volume": 17.8, "a": 5.312, "c": 26.225}, "magnetic_order": "none", "vCPU_hours": 0.65, "longest_run": "Our DFT code, LDA single point with band energies (12 atoms, 256 k-points, bands at 150 k-points): 39 s on 16 vCPUs (Intel Xeon)"}], "GGAs": [{"method": "AM05", "program": "VASP 6.6.1", "values": {"volume": 18.01, "a": 5.334, "c": 26.318}, "magnetic_order": "none"}, {"method": "BLYP", "program": "our DFT code", "values": {"volume": 19.86, "a": 5.51, "c": 27.192}, "magnetic_order": "none", "vCPU_hours": 0.72, "longest_run": "Our DFT code, BLYP single point (12 atoms, 196 k-points, spin-polarised, light settings): 37 s on 16 vCPUs (Intel Xeon)"}, {"method": "PBE", "program": "VASP 6.6.1", "values": {"volume": 18.79, "a": 5.409, "c": 26.702}, "magnetic_order": "none"}, {"method": "PBE", "program": "our DFT code", "values": {"volume": 18.81, "a": 5.413, "c": 26.69}, "magnetic_order": "none", "vCPU_hours": 0.79, "longest_run": "Our DFT code, PBE single point (12 atoms, 196 k-points, spin-polarised, light settings): 61 s on 16 vCPUs (Intel Xeon)"}, {"method": "PBEsol", "program": "our DFT code", "values": {"volume": 18.13, "a": 5.345, "c": 26.376}, "magnetic_order": "none", "vCPU_hours": 0.55, "longest_run": "Our DFT code, PBEsol single point (12 atoms, 196 k-points, spin-polarised, light settings): 30 s on 16 vCPUs (AMD EPYC)"}, {"method": "PBEsol", "program": "VASP 6.6.1", "values": {"volume": 18.11, "a": 5.342, "c": 26.383}, "magnetic_order": "none"}, {"method": "revPBE", "program": "our DFT code", "values": {"volume": 19.04, "a": 5.434, "c": 26.793}, "magnetic_order": "none", "vCPU_hours": 0.57, "longest_run": "Our DFT code, revPBE single point (12 atoms, 196 k-points, spin-polarised, light settings): 24 s on 16 vCPUs (Intel Xeon)"}, {"method": "RPBE", "program": "our DFT code", "values": {"volume": 19.13, "a": 5.443, "c": 26.834}, "magnetic_order": "none", "vCPU_hours": 0.78, "longest_run": "Our DFT code, RPBE single point (12 atoms, 196 k-points, spin-polarised, light settings): 43 s on 16 vCPUs (Intel Xeon)"}], "GGAs with dispersion forces": [{"method": "BEEF-vdW", "program": "VASP 6.6.1", "values": {"volume": 19.02, "a": 5.432, "c": 26.799}, "magnetic_order": "none"}, {"method": "optB86b-vdW", "program": "VASP 6.6.1", "values": {"volume": 18.47, "a": 5.378, "c": 26.551}, "magnetic_order": "none"}, {"method": "optB88-vdW", "program": "VASP 6.6.1", "values": {"volume": 18.85, "a": 5.415, "c": 26.732}, "magnetic_order": "none"}, {"method": "PBE+D3", "program": "our DFT code", "values": {"volume": 18.28, "a": 5.36, "c": 26.46}, "magnetic_order": "none", "vCPU_hours": 0.53, "longest_run": "Our DFT code, PBE+D3 single point (12 atoms, 196 k-points, spin-polarised, light settings): 23 s on 4 vCPUs (AMD EPYC)"}, {"method": "rev-vdW-DF2", "program": "VASP 6.6.1", "values": {"volume": 18.51, "a": 5.383, "c": 26.557}, "magnetic_order": "none"}, {"method": "revPBE+D3", "program": "our DFT code", "values": {"volume": 18.06, "a": 5.336, "c": 26.364}, "magnetic_order": "none", "vCPU_hours": 0.71, "longest_run": "Our DFT code, revPBE+D3 single point (12 atoms, 196 k-points, spin-polarised, light settings): 34 s on 4 vCPUs (Intel Xeon)"}, {"method": "rVV10", "program": "VASP 6.6.1", "values": {"volume": 19.43, "a": 5.471, "c": 26.982}, "magnetic_order": "none"}, {"method": "vdW-DF-cx", "program": "VASP 6.6.1", "values": {"volume": 18.22, "a": 5.355, "c": 26.419}, "magnetic_order": "none"}, {"method": "vdW-DF2", "program": "VASP 6.6.1", "values": {"volume": 20.54, "a": 5.571, "c": 27.511}, "magnetic_order": "none"}, {"method": "vdW-DF3-opt2", "program": "VASP 6.6.1", "values": {"volume": 18.46, "a": 5.376, "c": 26.545}, "magnetic_order": "none"}], "meta-GGAs": [{"method": "LAK", "program": "VASP 6.6.1", "values": {"volume": 19.2, "a": 5.457, "c": 26.802}, "magnetic_order": "none"}, {"method": "MS2", "program": "VASP 6.6.1", "values": {"volume": 18.08, "a": 5.341, "c": 26.345}, "magnetic_order": "none"}, {"method": "revTPSS", "program": "VASP 6.6.1", "values": {"volume": 18.14, "a": 5.349, "c": 26.362}, "magnetic_order": "none"}, {"method": "r²SCAN", "program": "our DFT code", "values": {"volume": 18.54, "a": 5.388, "c": 26.555}, "magnetic_order": "none", "vCPU_hours": 0.68, "longest_run": "Our DFT code, r²SCAN single point (12 atoms, 196 k-points, spin-polarised, light settings): 1.9 min on 4 vCPUs (Intel Xeon Platinum 8375C)"}, {"method": "r²SCAN", "program": "VASP 6.6.1", "values": {"volume": 18.52, "a": 5.384, "c": 26.566}, "magnetic_order": "none"}, {"method": "r²SCAN", "program": "ABINIT 10.8.3", "values": {"volume": 18.6, "a": 5.391, "c": 26.597}, "magnetic_order": "none"}, {"method": "r²SCAN+D3", "program": "our DFT code", "values": {"volume": 18.31, "a": 5.363, "c": 26.452}, "magnetic_order": "none", "vCPU_hours": 0.66, "longest_run": "Our DFT code, r²SCAN+D3 single point (12 atoms, 196 k-points, spin-polarised, light settings): 45 s on 16 vCPUs (Intel Xeon)"}, {"method": "r²SCAN+D4", "program": "our DFT code", "values": {"volume": 18.37, "a": 5.37, "c": 26.488}, "magnetic_order": "none", "vCPU_hours": 0.65, "longest_run": "Our DFT code, r²SCAN+D4 single point (12 atoms, 196 k-points, spin-polarised, light settings): 50 s on 4 vCPUs (AMD EPYC)"}, {"method": "r²SCAN+rVV10", "program": "our DFT code", "values": {"volume": 18.34, "a": 5.367, "c": 26.462}, "magnetic_order": "none", "vCPU_hours": 0.66, "longest_run": "Our DFT code, r²SCAN+rVV10 single point (12 atoms, 196 k-points, spin-polarised, light settings): 22 s on 16 vCPUs (Intel Xeon)"}, {"method": "SCAN", "program": "VASP 6.6.1", "values": {"volume": 18.16, "a": 5.359, "c": 26.281}, "magnetic_order": "none"}], "hybrid functionals": [{"method": "HSE06", "program": "our DFT code", "values": {"volume": 18.3, "a": 5.361, "c": 26.474}, "magnetic_order": "none", "vCPU_hours": 3.7, "longest_run": "Our DFT code, HSE06 relaxation (12 atoms, 64 k-points, 5 steps): 4.9 min on 16 vCPUs (AMD EPYC)"}, {"method": "HSE06", "program": "VASP 6.6.1", "values": {"volume": 18.31, "a": 5.371, "c": 26.376}, "magnetic_order": "none"}, {"method": "HSE06+D3", "program": "our DFT code", "values": {"volume": 17.61, "a": 5.29, "c": 26.157}, "magnetic_order": "none", "vCPU_hours": 3.3, "longest_run": "Our DFT code, HSE06+D3 relaxation (12 atoms, 64 k-points, 5 steps): 4.5 min on 16 vCPUs (Intel Xeon)"}, {"method": "HSEsol", "program": "our DFT code", "values": {"volume": 17.92, "a": 5.323, "c": 26.288}, "magnetic_order": "none", "vCPU_hours": 2.9, "longest_run": "Our DFT code, HSEsol relaxation (12 atoms, 64 k-points, 5 steps): 4.1 min on 16 vCPUs (AMD EPYC)"}, {"method": "PBE0", "program": "our DFT code", "values": {"volume": 18.33, "a": 5.361, "c": 26.509}, "magnetic_order": "none, undecided", "vCPU_hours": 61, "longest_run": "Our DFT code, PBE0 single point (12 atoms, 196 k-points, spin-polarised): 20 min on 32 vCPUs (Intel Xeon)"}, {"method": "r²SCAN0", "program": "our DFT code", "values": {"volume": 18.21, "a": 5.352, "c": 26.423}, "magnetic_order": "none, undecided", "vCPU_hours": 49, "longest_run": "Our DFT code, r²SCAN0 single point (12 atoms, 196 k-points, spin-polarised): 21 min on 32 vCPUs (Intel Xeon)"}, {"method": "r²SCANh", "program": "our DFT code", "values": {"volume": 18.4, "a": 5.372, "c": 26.51}, "magnetic_order": "none", "vCPU_hours": 3.4, "longest_run": "Our DFT code, r²SCANh relaxation (12 atoms, 64 k-points, 4 steps): 4.0 min on 16 vCPUs (Intel Xeon)"}]}, "without_a_value": [{"methods": ["r²SCAN-L in VASP"], "why": "Our set-up doesn't run it."}, {"methods": ["OFR2 in VASP"], "why": "Our set-up doesn't run it."}]}